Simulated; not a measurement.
{"series": "the step X–Cl + H₂O → X–OH + HCl (X is the site's own atom), at the dangling bonds in a stack of GeO₂ on Ge(001)", "what_changes": "the site", "about": "These values are gathered from the members' own records, and the series may have further members that aren't given here. A pair of members is compared in the methods that have both. The methods disagree on it if two put it in opposite orders, each by more than any stated margin, and it's otherwise too close to tell if one is within that margin. Signs are counted likewise. A percentage is null where the mean size is within the margin. Agreement between methods doesn't show that they're right.", "quantities": [{"quantity": "the barrier from the start, in eV", "methods_and_checks": ["Plane-wave PAW DFT, with waves that fade out about a cutoff of 510 eV and end at 561, the one k-point (¼, ¼, ¼) and 0.01 eV of Gaussian smearing. A learned potential proposed each route, and r²SCAN and HSE06 each relaxed its ends and its elastic band, unless a member's note says otherwise. The other hybrids are single points on HSE06's path, and the other functionals on r²SCAN's. Each member has its own lowest route, so the partner atoms can differ, as well as what the series changes. A route has a start and an end. Each is this route's own local minimum, with the reactants or the products side by side, and their lowest form can lie well under it. A site alone was relaxed once from the clean stack's structure, with no search for lower forms. Against 10 measured activation energies of H₂'s reaction with dangling bonds and of the H's loss, with zero-point terms, HSE06 was 0.35 eV off on average (16% of their size). That missed our marks, but beat predicting no change between like cases. The others' mean misses were: HISS 0.36 eV (17%), r²SCAN 0.39 eV (18%). At the Si and Ge of a channel, its barriers counted from H₂ in the gas were on average 0.33 eV too low (21%), and its energies to free an H atom 0.48 eV too high (18%). Some of the measured barriers count from H₂ dissolved in the oxide, which could move that first error by 0.1 eV (6%) either way. Those are all in Si, SiGe, SiC or SiO₂, and no other material's, passivant's or step's energy was checked."], "members": [{"member": "a dangling bond on Ge, backed by three Ge, at H98, 0.9 Å into the Ge from interface 1, Ge(001) under GeO₂", "note": "In r²SCAN another route's end, with the products placed otherwise, lies 0.13 eV under this one's, so the barrier from there is that much higher.", "HSE06": 0.93, "HISS": 1.01, "r²SCAN": 0.95, "r²SCAN+rVV10": 0.97, "RPBE": 0.83}, {"member": "a dangling bond on Ge, backed by three O, at H104, 3.7 Å into the amorphous GeO₂ from interface 2, Ge(001) under GeO₂", "note": "In r²SCAN the program warned that an end may lie above its minimum, which would make the barrier from it too low.", "HSE06": 0.66, "HISS": 0.72, "r²SCAN": 0.64, "r²SCAN+rVV10": 0.65, "RPBE": 0.57}], "agreement": {"margin": 0.05, "all methods": {"on_each_member's_sign": {"agree": 2, "disagree": 0}, "on_each_pair's_order": {"agree": 1, "disagree": 0}}, "HISS against HSE06": {"on_each_member's_sign": {"agree": 2, "disagree": 0}, "on_each_pair's_order": {"agree": 1, "disagree": 0}, "mean_difference": 0.07, "mean_absolute_difference_as_percent_of_the_mean_size": 8.8, "mean_absolute_difference_in_changes_between_members_as_percent_of_their_mean_size": 7.4}, "r²SCAN against HSE06": {"on_each_member's_sign": {"agree": 2, "disagree": 0}, "on_each_pair's_order": {"agree": 1, "disagree": 0}, "mean_difference": 0.0, "mean_absolute_difference_as_percent_of_the_mean_size": 2.5, "mean_absolute_difference_in_changes_between_members_as_percent_of_their_mean_size": 14.8}, "r²SCAN+rVV10 against HSE06": {"on_each_member's_sign": {"agree": 2, "disagree": 0}, "on_each_pair's_order": {"agree": 1, "disagree": 0}, "mean_difference": 0.015, "mean_absolute_difference_as_percent_of_the_mean_size": 3.1, "mean_absolute_difference_in_changes_between_members_as_percent_of_their_mean_size": 18.5}, "RPBE against HSE06": {"on_each_member's_sign": {"agree": 2, "disagree": 0}, "on_each_pair's_order": {"agree": 1, "disagree": 0}, "mean_difference": -0.095, "mean_absolute_difference_as_percent_of_the_mean_size": 11.9, "mean_absolute_difference_in_changes_between_members_as_percent_of_their_mean_size": 3.7}}}, {"quantity": "the reverse barrier, in eV", "methods_and_checks": ["Plane-wave PAW DFT, with waves that fade out about a cutoff of 510 eV and end at 561, the one k-point (¼, ¼, ¼) and 0.01 eV of Gaussian smearing. A learned potential proposed each route, and r²SCAN and HSE06 each relaxed its ends and its elastic band, unless a member's note says otherwise. The other hybrids are single points on HSE06's path, and the other functionals on r²SCAN's. Each member has its own lowest route, so the partner atoms can differ, as well as what the series changes. A route has a start and an end. Each is this route's own local minimum, with the reactants or the products side by side, and their lowest form can lie well under it. A site alone was relaxed once from the clean stack's structure, with no search for lower forms. Against 10 measured activation energies of H₂'s reaction with dangling bonds and of the H's loss, with zero-point terms, HSE06 was 0.35 eV off on average (16% of their size). That missed our marks, but beat predicting no change between like cases. The others' mean misses were: HISS 0.36 eV (17%), r²SCAN 0.39 eV (18%). At the Si and Ge of a channel, its barriers counted from H₂ in the gas were on average 0.33 eV too low (21%), and its energies to free an H atom 0.48 eV too high (18%). Some of the measured barriers count from H₂ dissolved in the oxide, which could move that first error by 0.1 eV (6%) either way. Those are all in Si, SiGe, SiC or SiO₂, and no other material's, passivant's or step's energy was checked."], "members": [{"member": "a dangling bond on Ge, backed by three Ge, at H98, 0.9 Å into the Ge from interface 1, Ge(001) under GeO₂", "note": "In r²SCAN another route's end, with the products placed otherwise, lies 0.13 eV under this one's, so the barrier from there is that much higher.", "HSE06": 0.23, "HISS": 0.27, "r²SCAN": 0.21, "r²SCAN+rVV10": 0.2, "RPBE": 0.26}, {"member": "a dangling bond on Ge, backed by three O, at H104, 3.7 Å into the amorphous GeO₂ from interface 2, Ge(001) under GeO₂", "note": "In r²SCAN the program warned that an end may lie above its minimum, which would make the barrier from it too low.", "HSE06": 1.08, "HISS": 1.15, "r²SCAN": 0.94, "r²SCAN+rVV10": 0.9, "RPBE": 1.2}], "agreement": {"margin": 0.05, "all methods": {"on_each_member's_sign": {"agree": 2, "disagree": 0}, "on_each_pair's_order": {"agree": 1, "disagree": 0}}, "HISS against HSE06": {"on_each_member's_sign": {"agree": 2, "disagree": 0}, "on_each_pair's_order": {"agree": 1, "disagree": 0}, "mean_difference": 0.055, "mean_absolute_difference_as_percent_of_the_mean_size": 8.4, "mean_absolute_difference_in_changes_between_members_as_percent_of_their_mean_size": 3.5}, "r²SCAN against HSE06": {"on_each_member's_sign": {"agree": 2, "disagree": 0}, "on_each_pair's_order": {"agree": 1, "disagree": 0}, "mean_difference": -0.08, "mean_absolute_difference_as_percent_of_the_mean_size": 12.2, "mean_absolute_difference_in_changes_between_members_as_percent_of_their_mean_size": 14.1}, "r²SCAN+rVV10 against HSE06": {"on_each_member's_sign": {"agree": 2, "disagree": 0}, "on_each_pair's_order": {"agree": 1, "disagree": 0}, "mean_difference": -0.105, "mean_absolute_difference_as_percent_of_the_mean_size": 16.0, "mean_absolute_difference_in_changes_between_members_as_percent_of_their_mean_size": 17.6}, "RPBE against HSE06": {"on_each_member's_sign": {"agree": 2, "disagree": 0}, "on_each_pair's_order": {"agree": 1, "disagree": 0}, "mean_difference": 0.075, "mean_absolute_difference_as_percent_of_the_mean_size": 11.5, "mean_absolute_difference_in_changes_between_members_as_percent_of_their_mean_size": 10.6}}}, {"quantity": "the reaction energy, in eV", "methods_and_checks": ["Plane-wave PAW DFT, with waves that fade out about a cutoff of 510 eV and end at 561, the one k-point (¼, ¼, ¼) and 0.01 eV of Gaussian smearing. A learned potential proposed each route, and r²SCAN and HSE06 each relaxed its ends and its elastic band, unless a member's note says otherwise. The other hybrids are single points on HSE06's path, and the other functionals on r²SCAN's. Each member has its own lowest route, so the partner atoms can differ, as well as what the series changes. A route has a start and an end. Each is this route's own local minimum, with the reactants or the products side by side, and their lowest form can lie well under it. A site alone was relaxed once from the clean stack's structure, with no search for lower forms. Against 10 measured activation energies of H₂'s reaction with dangling bonds and of the H's loss, with zero-point terms, HSE06 was 0.35 eV off on average (16% of their size). That missed our marks, but beat predicting no change between like cases. The others' mean misses were: HISS 0.36 eV (17%), r²SCAN 0.39 eV (18%). At the Si and Ge of a channel, its barriers counted from H₂ in the gas were on average 0.33 eV too low (21%), and its energies to free an H atom 0.48 eV too high (18%). Some of the measured barriers count from H₂ dissolved in the oxide, which could move that first error by 0.1 eV (6%) either way. Those are all in Si, SiGe, SiC or SiO₂, and no other material's, passivant's or step's energy was checked."], "members": [{"member": "a dangling bond on Ge, backed by three Ge, at H98, 0.9 Å into the Ge from interface 1, Ge(001) under GeO₂", "note": "In r²SCAN another route's end, with the products placed otherwise, lies 0.13 eV under this one's, so the barrier from there is that much higher.", "HSE06": 0.71, "HISS": 0.74, "r²SCAN": 0.75, "r²SCAN+rVV10": 0.77, "RPBE": 0.57}, {"member": "a dangling bond on Ge, backed by three O, at H104, 3.7 Å into the amorphous GeO₂ from interface 2, Ge(001) under GeO₂", "note": "In r²SCAN the program warned that an end may lie above its minimum, which would make the barrier from it too low.", "HSE06": -0.42, "HISS": -0.43, "r²SCAN": -0.3, "r²SCAN+rVV10": -0.25, "RPBE": -0.64}], "agreement": {"margin": 0.05, "all methods": {"on_each_member's_sign": {"agree": 2, "disagree": 0}, "on_each_pair's_order": {"agree": 1, "disagree": 0}}, "HISS against HSE06": {"on_each_member's_sign": {"agree": 2, "disagree": 0}, "on_each_pair's_order": {"agree": 1, "disagree": 0}, "mean_difference": 0.01, "mean_absolute_difference_as_percent_of_the_mean_size": 3.5, "mean_absolute_difference_in_changes_between_members_as_percent_of_their_mean_size": 3.5}, "r²SCAN against HSE06": {"on_each_member's_sign": {"agree": 2, "disagree": 0}, "on_each_pair's_order": {"agree": 1, "disagree": 0}, "mean_difference": 0.08, "mean_absolute_difference_as_percent_of_the_mean_size": 14.2, "mean_absolute_difference_in_changes_between_members_as_percent_of_their_mean_size": 7.1}, "r²SCAN+rVV10 against HSE06": {"on_each_member's_sign": {"agree": 2, "disagree": 0}, "on_each_pair's_order": {"agree": 1, "disagree": 0}, "mean_difference": 0.115, "mean_absolute_difference_as_percent_of_the_mean_size": 20.4, "mean_absolute_difference_in_changes_between_members_as_percent_of_their_mean_size": 9.7}, "RPBE against HSE06": {"on_each_member's_sign": {"agree": 2, "disagree": 0}, "on_each_pair's_order": {"agree": 1, "disagree": 0}, "mean_difference": -0.18, "mean_absolute_difference_as_percent_of_the_mean_size": 31.9, "mean_absolute_difference_in_changes_between_members_as_percent_of_their_mean_size": 7.1}}}, {"quantity": "the top's height over the separated reactants, with the site neutral, any molecule in the gas and any carrier at the band edge of Ge, in eV", "methods_and_checks": ["Plane-wave PAW DFT, with waves that fade out about a cutoff of 510 eV and end at 561, the one k-point (¼, ¼, ¼) and 0.01 eV of Gaussian smearing. A learned potential proposed each route, and r²SCAN and HSE06 each relaxed its ends and its elastic band, unless a member's note says otherwise. The other hybrids are single points on HSE06's path, and the other functionals on r²SCAN's. Each member has its own lowest route, so the partner atoms can differ, as well as what the series changes. A route has a start and an end. Each is this route's own local minimum, with the reactants or the products side by side, and their lowest form can lie well under it. A site alone was relaxed once from the clean stack's structure, with no search for lower forms. Against 10 measured activation energies of H₂'s reaction with dangling bonds and of the H's loss, with zero-point terms, HSE06 was 0.35 eV off on average (16% of their size). That missed our marks, but beat predicting no change between like cases. The others' mean misses were: HISS 0.36 eV (17%), r²SCAN 0.39 eV (18%). At the Si and Ge of a channel, its barriers counted from H₂ in the gas were on average 0.33 eV too low (21%), and its energies to free an H atom 0.48 eV too high (18%). Some of the measured barriers count from H₂ dissolved in the oxide, which could move that first error by 0.1 eV (6%) either way. Those are all in Si, SiGe, SiC or SiO₂, and no other material's, passivant's or step's energy was checked."], "members": [{"member": "a dangling bond on Ge, backed by three Ge, at H98, 0.9 Å into the Ge from interface 1, Ge(001) under GeO₂", "note": "In r²SCAN another route's end, with the products placed otherwise, lies 0.13 eV under this one's, so the barrier from there is that much higher.", "HSE06": 1.01, "HISS": 1.02, "r²SCAN": 0.7, "r²SCAN+rVV10": 0.48, "RPBE": 1.41}, {"member": "a dangling bond on Ge, backed by three O, at H104, 3.7 Å into the amorphous GeO₂ from interface 2, Ge(001) under GeO₂", "note": "In r²SCAN the program warned that an end may lie above its minimum, which would make the barrier from it too low.", "HSE06": 0.87, "HISS": 0.94, "r²SCAN": 0.57, "r²SCAN+rVV10": 0.35, "RPBE": 1.15}], "agreement": {"margin": 0.05, "all methods": {"on_each_member's_sign": {"agree": 2, "disagree": 0}, "on_each_pair's_order": {"agree": 1, "disagree": 0}}, "HISS against HSE06": {"on_each_member's_sign": {"agree": 2, "disagree": 0}, "on_each_pair's_order": {"agree": 1, "disagree": 0}, "mean_difference": 0.04, "mean_absolute_difference_as_percent_of_the_mean_size": 4.3, "mean_absolute_difference_in_changes_between_members_as_percent_of_their_mean_size": 42.9}, "r²SCAN against HSE06": {"on_each_member's_sign": {"agree": 2, "disagree": 0}, "on_each_pair's_order": {"agree": 1, "disagree": 0}, "mean_difference": -0.305, "mean_absolute_difference_as_percent_of_the_mean_size": 32.4, "mean_absolute_difference_in_changes_between_members_as_percent_of_their_mean_size": 7.1}, "r²SCAN+rVV10 against HSE06": {"on_each_member's_sign": {"agree": 2, "disagree": 0}, "on_each_pair's_order": {"agree": 1, "disagree": 0}, "mean_difference": -0.525, "mean_absolute_difference_as_percent_of_the_mean_size": 55.9, "mean_absolute_difference_in_changes_between_members_as_percent_of_their_mean_size": 7.1}, "RPBE against HSE06": {"on_each_member's_sign": {"agree": 2, "disagree": 0}, "on_each_pair's_order": {"agree": 1, "disagree": 0}, "mean_difference": 0.34, "mean_absolute_difference_as_percent_of_the_mean_size": 36.2, "mean_absolute_difference_in_changes_between_members_as_percent_of_their_mean_size": 85.7}}}]}